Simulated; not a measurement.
{"material": "monolayer Bi₂Te₃ on Ti(11-20)", "family": "contacts to monolayer semiconductors", "design": {"channel": "Bi2Te3", "contact": "Ti", "face": "(11-20)"}, "system": "monolayer Bi₂Te₃ on Ti(11-20)", "channel": "Bi₂Te₃", "contact": "Ti", "contact_structure": "hcp", "contact_face": "(11-20)", "method": "One unstrained sheet on a slab of the contact, relaxed in r²SCAN+rVV10 by our DFT code, with 0.1 eV of Gaussian smearing, from a structure that the learned potential PET-MAD had chosen and relaxed. The Fermi level and the electrostatic potential are from r²SCAN+rVV10 single points in our DFT code. The work of separation is from r²SCAN+rVV10 single points on the whole and its two parts, in our DFT code. The free sheet's HSE06 band edges, from our DFT code, with spin–orbit shifts from HSE06 runs with and without the coupling in our DFT code, are placed by the electrostatic potential at the sheet's innermost atoms. The values are the cells' weighted mean. The check against measurements used spin–orbit shifts from r²SCAN+rVV10 in VASP, and wasn't repeated with the shifts that are used here.", "check_against_measurements": {"summary": "Against published spectra of 18 monolayers on clean conductors (such as those of Bruix et al.), hole barriers were 0.20 eV off (root mean square, and 0.64 at worst), and the change from one channel to another 0.13 eV off, while three monolayer transistors' electron barriers (Xing et al. and Liu et al.) were 0.16 to 0.63 eV under the calculated ones. The change from one contact to another is much less sure: in those spectra it was 0.23 eV off, no better than predicting no change (0.20), and in devices, mostly of thicker flakes that were calculated as one sheet, it was 0.34 eV off against 0.42, a gain that rests on one laboratory's series, with only 5 of 14 large calculated changes measured at half their size or more. One more measured contact gave no result, as its relaxation didn't settle. A later comparison, with one spectrum each of MoSSe, WSSe, PtTe₂, phosphorene, arsenene and PbI₂ (such as that of Sakano et al.), was worse: their hole barriers were 0.38 eV off (0.73 for phosphorene), and a change of channel 0.41 eV, against 0.73 for predicting none. Beyond those, only the dichalcogenides of Mo and W, PtSe₂, InSe and GaSe were compared. The other properties, the metallic compounds and most of the other contacts weren't.", "properties": {"electron barrier": {"bar": "missed, with an error of 0.23 eV in a change of contact in spectra, against 0.20 for predicting no change, though it met the bar in devices and, over all the spectra, for a change of channel", "least_change_taken_as_resolved": "0.45 eV"}, "hole barrier": {"bar": "missed, with an error of 0.23 eV in a change of contact in spectra, against 0.20 for predicting no change, though it met the bar in devices and, over all the spectra, for a change of channel", "least_change_taken_as_resolved": "0.45 eV"}}, "failed": {"a barrier's change between two contacts, against spectra": "an error in a change of 0.23 eV, against a bar of 0.40 and 0.20 for predicting no change, though it beat that against devices"}}, "limits": "This is an ideal, clean and static contact to an undoped sheet, unlike a metal that is evaporated straight onto one. The free sheet's edges are moved rigidly, which leaves out the contact's screening of the gap and the mixing of their states. Barriers read from transistors can be far lower. Only pure Fe, Co and Ni have spin, and no charge density wave is looked for, though a contact's free top layer can relax into one. The sheet can shift one thin slab's work function by up to about 0.3 eV.", "caution": "Some of these results are doubtful; see the notes after them.", "definitions": "The electron barrier is the sheet's conduction edge less the Fermi level, and the hole barrier the Fermi level less its valence edge. The spacing is between the two facing planes of atoms. The work of separation parts the two without letting either relax.", "free_sheet": {"structure": "quintuple layer", "lattice_A": [4.372, 4.372], "ionisation_energy_eV": 5.577, "electron_affinity_eV": 5.139}, "values": {"electron_barrier_eV": -0.749, "hole_barrier_eV": 1.187, "work_function_of_slab_underside_eV": 3.356, "vacuum_level_change_on_adding_sheet_eV": 1.182, "rigid_work_of_separation_J_per_m2": 4.526, "spacing_between_outer_planes_A": 1.31}, "cells": [{"contact_thickness": "6 planes", "contact_strains": [0.0414, 0.0166], "area_A2": 198.65, "weight": 0.5, "values": {"electron_barrier_eV": -0.748, "hole_barrier_eV": 1.185, "work_function_of_slab_underside_eV": 3.352, "vacuum_level_change_on_adding_sheet_eV": 1.187, "rigid_work_of_separation_J_per_m2": 4.534, "spacing_between_outer_planes_A": 1.307}, "largest_force_eV_per_A": 0.018, "structure_from_learned_potential": {"cell_A": [[-2.186, 11.359, 0.0], [-17.488, 0.0, 0.0], [0.0, 0.0, 31.147]], "symbols": ["Bi", "Bi", "Te", "Te", "Te", "Bi", "Bi", "Te", "Te", "Te", "Bi", "Bi", "Te", "Te", "Te", "Bi", "Bi", "Te", "Te", "Te", "Bi", "Bi", "Te", "Te", "Te", "Bi", "Bi", "Te", "Te", "Te", "Bi", "Bi", "Te", "Te", "Te", "Bi", "Bi", "Te", "Te", "Te", "Bi", "Bi", "Te", "Te", "Te", "Bi", "Bi", "Te", "Te", "Te", "Bi", "Bi", "Te", "Te", "Te", "Bi", "Bi", "Te", "Te", "Te", "Ti", "Ti", "Ti", "Ti", "Ti", "Ti", "Ti", "Ti", "Ti", "Ti", "Ti", "Ti", "Ti", "Ti", "Ti", "Ti", "Ti", "Ti", "Ti", "Ti", "Ti", "Ti", "Ti", "Ti", "Ti", "Ti", "Ti", "Ti", "Ti", "Ti", "Ti", "Ti", "Ti", "Ti", "Ti", "Ti", "Ti", "Ti", "Ti", "Ti", "Ti", "Ti", "Ti", "Ti", "Ti", "Ti", "Ti", "Ti", "Ti", "Ti", "Ti", "Ti", "Ti", "Ti", "Ti", "Ti", "Ti", "Ti", "Ti", "Ti", "Ti", "Ti", "Ti", "Ti", "Ti", "Ti", "Ti", "Ti", "Ti", "Ti", "Ti", "Ti", "Ti", "Ti", "Ti", "Ti", "Ti", "Ti", "Ti", "Ti", "Ti", "Ti", "Ti", "Ti", "Ti", "Ti", "Ti", "Ti", "Ti", "Ti", "Ti", "Ti", "Ti", "Ti", "Ti", "Ti"], "positions_A": [[-21.956, 6.534, 22.372], [-21.749, 9.651, 17.987], [-19.679, 7.739, 19.825], [-22.098, 6.8, 15.525], [-21.898, 9.03, 24.025], [-24.162, 10.263, 22.178], [-24.93, 13.141, 18.358], [-22.089, 11.53, 20.285], [-24.179, 10.65, 16.332], [-23.999, 12.884, 23.972], [-26.293, 14.055, 22.531], [-28.255, 15.207, 15.605], [-24.307, 15.471, 20.178], [-24.806, 14.578, 15.456], [-26.256, 16.744, 24.093], [-17.451, 6.478, 21.956], [-17.005, 8.512, 18.016], [-15.164, 7.658, 20.14], [-18.726, 6.092, 15.426], [-17.508, 8.909, 23.799], [-19.788, 10.247, 22.313], [-20.018, 12.142, 18.099], [-17.654, 11.397, 19.987], [-18.961, 9.774, 15.863], [-19.793, 12.773, 23.852], [-21.928, 14.173, 22.107], [-22.066, 16.465, 18.461], [-19.779, 15.25, 19.758], [-21.481, 13.659, 15.457], [-21.85, 16.602, 23.85], [-13.142, 6.44, 22.461], [-15.036, 8.886, 15.683], [-11.123, 7.971, 20.473], [-11.478, 8.147, 15.463], [-13.364, 9.024, 24.063], [-15.29, 10.158, 22.018], [-15.312, 12.913, 18.762], [-13.103, 11.585, 20.111], [-14.583, 12.281, 15.478], [-15.351, 12.829, 23.781], [-17.488, 14.011, 22.13], [-17.532, 16.671, 15.795], [-15.425, 15.501, 20.121], [-18.034, 13.146, 15.482], [-17.679, 16.5, 23.882], [-8.806, 6.72, 22.367], [-8.998, 8.297, 18.434], [-6.65, 7.873, 20.288], [-8.015, 7.474, 15.369], [-8.835, 9.176, 24.147], [-11.064, 10.38, 22.578], [-10.456, 13.395, 18.164], [-8.951, 11.522, 20.458], [-11.007, 11.671, 15.401], [-11.108, 13.079, 24.146], [-13.171, 14.189, 22.075], [-12.392, 16.896, 18.075], [-10.795, 15.56, 20.242], [-14.241, 15.982, 15.404], [-13.17, 16.603, 24.058], [-5.995, 8.972, 14.149], [-3.14, 4.581, 14.154], [-0.349, 0.248, 14.12], [-13.013, 10.231, 14.219], [-10.01, 6.001, 14.163], [-6.947, 1.746, 14.033], [-16.808, 7.4, 14.082], [-13.89, 3.064, 14.148], [-6.598, 5.367, 14.226], [-3.871, 0.924, 14.176], [-2.872, 8.318, 14.09], [-13.541, 6.801, 14.17], [-10.608, 2.495, 14.123], [-9.462, 9.668, 14.248], [-17.326, 3.876, 14.254], [-16.706, 10.899, 14.297], [-7.501, 10.632, 12.484], [-4.501, 6.434, 12.598], [-1.55, 2.171, 12.584], [-12.25, 0.676, 12.615], [-11.33, 7.899, 12.61], [-8.411, 3.669, 12.692], [-18.179, 9.243, 12.54], [-15.235, 5.015, 12.7], [-8.345, 7.794, 12.585], [-5.382, 3.572, 12.534], [-4.599, 10.661, 12.485], [-15.23, 9.182, 12.642], [-12.24, 4.917, 12.562], [-9.238, 0.705, 12.528], [-1.528, 6.368, 12.57], [-16.063, 2.067, 12.582], [-6.831, 1.42, 11.213], [-6.012, 8.519, 11.213], [-3.006, 4.26, 11.213], [-13.663, 2.84, 11.213], [-12.843, 9.939, 11.213], [-9.837, 5.68, 11.213], [0.0, 0.0, 11.213], [-16.668, 7.099, 11.213], [-9.928, 9.939, 11.213], [-6.922, 5.68, 11.213], [-3.917, 1.42, 11.213], [-14.574, 0.0, 11.213], [-13.754, 7.099, 11.213], [-10.748, 2.84, 11.213], [-3.097, 8.519, 11.213], [-17.579, 4.26, 11.213], [-8.334, 3.55, 9.722], [-7.514, 10.649, 9.722], [-4.509, 6.389, 9.722], [-15.166, 4.97, 9.722], [-12.16, 0.71, 9.722], [-11.34, 7.809, 9.722], [-1.503, 2.13, 9.722], [-18.171, 9.229, 9.722], [-9.245, 0.71, 9.722], [-8.425, 7.809, 9.722], [-5.42, 3.55, 9.722], [-16.076, 2.13, 9.722], [-15.257, 9.229, 9.722], [-12.251, 4.97, 9.722], [-4.6, 10.649, 9.722], [-1.594, 6.389, 9.722], [-9.837, 5.68, 8.312], [-6.831, 1.42, 8.312], [-6.012, 8.519, 8.312], [-16.668, 7.099, 8.312], [-13.663, 2.84, 8.312], [-12.843, 9.939, 8.312], [-3.006, 4.26, 8.312], [0.0, 0.0, 8.312], [-10.748, 2.84, 8.312], [-9.928, 9.939, 8.312], [-6.922, 5.68, 8.312], [-17.579, 4.26, 8.312], [-14.574, 0.0, 8.312], [-13.754, 7.099, 8.312], [-3.917, 1.42, 8.312], [-3.097, 8.519, 8.312], [-11.34, 7.809, 7.0], [-8.334, 3.55, 7.0], [-7.514, 10.649, 7.0], [-18.171, 9.229, 7.0], [-15.166, 4.97, 7.0], [-12.16, 0.71, 7.0], [-4.509, 6.389, 7.0], [-1.503, 2.13, 7.0], [-12.251, 4.97, 7.0], [-9.245, 0.71, 7.0], [-8.425, 7.809, 7.0], [-1.594, 6.389, 7.0], [-16.076, 2.13, 7.0], [-15.257, 9.229, 7.0], [-5.42, 3.55, 7.0], [-4.6, 10.649, 7.0]]}, "structure_after_dft": {"cell_A": [[-2.186, 11.359, 0.0], [-17.488, 0.0, 0.0], [0.0, 0.0, 31.147]], "symbols": ["Bi", "Bi", "Te", "Te", "Te", "Bi", "Bi", "Te", "Te", "Te", "Bi", "Bi", "Te", "Te", "Te", "Bi", "Bi", "Te", "Te", "Te", "Bi", "Bi", "Te", "Te", "Te", "Bi", "Bi", "Te", "Te", "Te", "Bi", "Bi", "Te", "Te", "Te", "Bi", "Bi", "Te", "Te", "Te", "Bi", "Bi", "Te", "Te", "Te", "Bi", "Bi", "Te", "Te", "Te", "Bi", "Bi", "Te", "Te", "Te", "Bi", "Bi", "Te", "Te", "Te", "Ti", "Ti", "Ti", "Ti", "Ti", "Ti", "Ti", "Ti", "Ti", "Ti", "Ti", "Ti", "Ti", "Ti", "Ti", "Ti", "Ti", "Ti", "Ti", "Ti", "Ti", "Ti", "Ti", "Ti", "Ti", "Ti", "Ti", "Ti", "Ti", "Ti", "Ti", "Ti", "Ti", "Ti", "Ti", "Ti", "Ti", "Ti", "Ti", "Ti", "Ti", "Ti", "Ti", "Ti", "Ti", "Ti", "Ti", "Ti", "Ti", "Ti", "Ti", "Ti", "Ti", "Ti", "Ti", "Ti", "Ti", "Ti", "Ti", "Ti", "Ti", "Ti", "Ti", "Ti", "Ti", "Ti", "Ti", "Ti", "Ti", "Ti", "Ti", "Ti", "Ti", "Ti", "Ti", "Ti", "Ti", "Ti", "Ti", "Ti", "Ti", "Ti", "Ti", "Ti", "Ti", "Ti", "Ti", "Ti", "Ti", "Ti", "Ti", "Ti", "Ti", "Ti", "Ti", "Ti"], "positions_A": [[-21.918, 6.417, 22.678], [-22.942, 9.416, 17.165], [-19.969, 7.826, 20.303], [-22.131, 6.765, 15.47], [-21.978, 9.024, 24.17], [-24.067, 10.285, 22.288], [-24.671, 13.032, 18.53], [-22.021, 11.486, 20.421], [-25.109, 11.027, 15.425], [-24.114, 12.819, 24.097], [-26.225, 13.991, 22.449], [-28.253, 15.322, 15.734], [-24.228, 15.345, 20.277], [-24.869, 14.66, 15.444], [-26.433, 16.572, 24.126], [-17.592, 6.427, 22.24], [-17.597, 8.202, 18.5], [-15.359, 7.544, 20.194], [-18.744, 5.953, 15.309], [-17.494, 8.961, 23.942], [-19.811, 10.357, 22.507], [-20.565, 11.061, 17.312], [-17.72, 11.488, 20.194], [-18.532, 9.526, 15.402], [-19.755, 12.876, 24.028], [-21.978, 14.027, 22.089], [-21.428, 16.92, 18.562], [-19.771, 15.198, 20.155], [-21.499, 13.698, 15.482], [-21.896, 16.571, 24.123], [-13.215, 6.367, 22.52], [-15.057, 8.852, 15.686], [-11.153, 7.784, 20.284], [-11.567, 8.114, 15.511], [-13.375, 8.962, 24.031], [-15.477, 10.148, 22.002], [-15.485, 12.792, 18.785], [-13.224, 11.468, 19.998], [-14.564, 12.317, 15.441], [-15.334, 12.709, 23.829], [-17.498, 13.986, 22.267], [-17.563, 16.615, 15.665], [-15.435, 15.363, 20.135], [-18.054, 13.061, 15.452], [-17.682, 16.511, 24.024], [-8.869, 6.617, 22.39], [-8.698, 8.396, 18.569], [-6.629, 7.669, 20.439], [-8.053, 7.521, 15.361], [-8.968, 8.983, 24.176], [-11.11, 10.222, 22.572], [-10.282, 13.332, 18.167], [-8.902, 11.475, 20.382], [-11.118, 11.667, 15.431], [-11.143, 12.826, 24.012], [-13.242, 14.004, 22.032], [-12.369, 17.049, 18.251], [-10.844, 15.458, 20.186], [-14.203, 15.917, 15.397], [-13.264, 16.386, 24.009], [-5.982, 8.974, 14.143], [-3.209, 4.56, 14.065], [-0.429, 0.162, 14.183], [-13.064, 10.218, 14.16], [-10.052, 6.038, 14.147], [-7.026, 1.751, 14.1], [-16.845, 7.392, 14.055], [-13.886, 3.071, 14.1], [-6.654, 5.39, 14.172], [-3.76, 1.207, 13.97], [-2.942, 8.26, 13.972], [-13.543, 6.749, 14.148], [-10.5, 2.496, 14.163], [-9.637, 9.596, 14.181], [-17.336, 3.816, 14.211], [-16.59, 11.0, 14.145], [-7.555, 10.707, 12.55], [-4.545, 6.401, 12.543], [-1.529, 2.209, 12.579], [-12.178, 0.744, 12.574], [-11.366, 7.853, 12.598], [-8.366, 3.597, 12.617], [-18.177, 9.252, 12.53], [-15.194, 4.961, 12.598], [-8.369, 7.79, 12.556], [-5.416, 3.528, 12.547], [-4.62, 10.693, 12.449], [-15.219, 9.196, 12.599], [-12.224, 4.922, 12.568], [-9.209, 0.659, 12.574], [-1.578, 6.356, 12.515], [-16.066, 2.023, 12.586], [-6.831, 1.42, 11.173], [-6.012, 8.519, 11.173], [-3.006, 4.26, 11.173], [-13.663, 2.84, 11.173], [-12.843, 9.939, 11.173], [-9.837, 5.68, 11.173], [0.0, 0.0, 11.173], [-16.668, 7.099, 11.173], [-9.928, 9.939, 11.173], [-6.922, 5.68, 11.173], [-3.917, 1.42, 11.173], [-14.574, 0.0, 11.173], [-13.754, 7.099, 11.173], [-10.748, 2.84, 11.173], [-3.097, 8.519, 11.173], [-17.579, 4.26, 11.173], [-8.334, 3.55, 9.733], [-7.514, 10.649, 9.733], [-4.509, 6.389, 9.733], [-15.166, 4.97, 9.733], [-12.16, 0.71, 9.733], [-11.34, 7.809, 9.733], [-1.503, 2.13, 9.733], [-18.171, 9.229, 9.733], [-9.245, 0.71, 9.733], [-8.425, 7.809, 9.733], [-5.42, 3.55, 9.733], [-16.076, 2.13, 9.733], [-15.257, 9.229, 9.733], [-12.251, 4.97, 9.733], [-4.6, 10.649, 9.733], [-1.594, 6.389, 9.733], [-9.837, 5.68, 8.338], [-6.831, 1.42, 8.338], [-6.012, 8.519, 8.338], [-16.668, 7.099, 8.338], [-13.663, 2.84, 8.338], [-12.843, 9.939, 8.338], [-3.006, 4.26, 8.338], [0.0, 0.0, 8.338], [-10.748, 2.84, 8.338], [-9.928, 9.939, 8.338], [-6.922, 5.68, 8.338], [-17.579, 4.26, 8.338], [-14.574, 0.0, 8.338], [-13.754, 7.099, 8.338], [-3.917, 1.42, 8.338], [-3.097, 8.519, 8.338], [-11.34, 7.809, 7.012], [-8.334, 3.55, 7.012], [-7.514, 10.649, 7.012], [-18.171, 9.229, 7.012], [-15.166, 4.97, 7.012], [-12.16, 0.71, 7.012], [-4.509, 6.389, 7.012], [-1.503, 2.13, 7.012], [-12.251, 4.97, 7.012], [-9.245, 0.71, 7.012], [-8.425, 7.809, 7.012], [-1.594, 6.389, 7.012], [-16.076, 2.13, 7.012], [-15.257, 9.229, 7.012], [-5.42, 3.55, 7.012], [-4.6, 10.649, 7.012]]}}, {"contact_thickness": "7 planes", "contact_strains": [0.0414, 0.0166], "area_A2": 198.65, "weight": 0.5, "values": {"electron_barrier_eV": -0.75, "hole_barrier_eV": 1.188, "work_function_of_slab_underside_eV": 3.36, "vacuum_level_change_on_adding_sheet_eV": 1.177, "rigid_work_of_separation_J_per_m2": 4.518, "spacing_between_outer_planes_A": 1.313}, "largest_force_eV_per_A": 0.034, "structure_from_learned_potential": {"cell_A": [[-2.186, 11.359, 0.0], [-17.488, 0.0, 0.0], [0.0, 0.0, 32.756]], "symbols": ["Bi", "Bi", "Te", "Te", "Te", "Bi", "Bi", "Te", "Te", "Te", "Bi", "Bi", "Te", "Te", "Te", "Bi", "Bi", "Te", "Te", "Te", "Bi", "Bi", "Te", "Te", "Te", "Bi", "Bi", "Te", "Te", "Te", "Bi", "Bi", "Te", "Te", "Te", "Bi", "Bi", "Te", "Te", "Te", "Bi", "Bi", "Te", "Te", "Te", "Bi", "Bi", "Te", "Te", "Te", "Bi", "Bi", "Te", "Te", "Te", "Bi", "Bi", "Te", "Te", "Te", "Ti", "Ti", "Ti", "Ti", "Ti", "Ti", "Ti", "Ti", "Ti", "Ti", "Ti", "Ti", "Ti", "Ti", "Ti", "Ti", "Ti", "Ti", "Ti", "Ti", "Ti", "Ti", "Ti", "Ti", "Ti", "Ti", "Ti", "Ti", "Ti", "Ti", "Ti", "Ti", "Ti", "Ti", "Ti", "Ti", "Ti", "Ti", "Ti", "Ti", "Ti", "Ti", "Ti", "Ti", "Ti", "Ti", "Ti", "Ti", "Ti", "Ti", "Ti", "Ti", "Ti", "Ti", "Ti", "Ti", "Ti", "Ti", "Ti", "Ti", "Ti", "Ti", "Ti", "Ti", "Ti", "Ti", "Ti", "Ti", "Ti", "Ti", "Ti", "Ti", "Ti", "Ti", "Ti", "Ti", "Ti", "Ti", "Ti", "Ti", "Ti", "Ti", "Ti", "Ti", "Ti", "Ti", "Ti", "Ti", "Ti", "Ti", "Ti", "Ti", "Ti", "Ti", "Ti", "Ti", "Ti", "Ti", "Ti", "Ti", "Ti", "Ti", "Ti", "Ti", "Ti", "Ti", "Ti", "Ti", "Ti", "Ti", "Ti", "Ti"], "positions_A": [[-21.908, 6.524, 23.88], [-21.938, 9.288, 19.641], [-19.616, 7.659, 21.473], [-22.185, 6.866, 16.949], [-21.739, 8.988, 25.583], [-24.043, 10.298, 23.799], [-25.121, 13.073, 19.842], [-21.877, 11.492, 21.624], [-23.886, 10.719, 17.845], [-23.953, 12.798, 25.537], [-26.32, 14.121, 24.086], [-28.267, 15.493, 17.406], [-24.258, 15.338, 21.722], [-24.967, 14.531, 16.862], [-26.202, 16.79, 25.675], [-17.329, 6.502, 23.562], [-16.973, 7.93, 19.466], [-15.119, 7.742, 21.702], [-18.802, 6.184, 16.815], [-17.463, 8.895, 25.409], [-19.689, 10.247, 23.841], [-19.741, 12.378, 19.588], [-17.53, 11.468, 21.492], [-19.022, 9.877, 17.505], [-19.691, 12.779, 25.378], [-21.897, 14.098, 23.677], [-22.04, 16.42, 20.06], [-19.726, 15.189, 21.353], [-21.492, 13.82, 16.953], [-21.834, 16.556, 25.352], [-13.095, 6.429, 24.014], [-15.21, 8.953, 17.064], [-11.06, 8.038, 22.102], [-11.624, 8.151, 16.934], [-13.305, 9.036, 25.615], [-15.283, 10.259, 23.667], [-15.208, 12.921, 20.274], [-13.064, 11.569, 21.743], [-14.561, 12.3, 16.894], [-15.371, 12.865, 25.415], [-17.416, 14.065, 23.65], [-17.596, 16.758, 17.536], [-15.328, 15.495, 21.689], [-18.032, 13.242, 16.887], [-17.583, 16.482, 25.5], [-8.798, 6.682, 23.923], [-9.069, 8.5, 19.923], [-6.501, 7.808, 21.343], [-8.11, 7.68, 16.842], [-8.733, 9.168, 25.684], [-11.0, 10.404, 24.141], [-10.642, 13.415, 19.689], [-8.827, 11.55, 22.115], [-11.037, 11.738, 16.909], [-11.062, 13.084, 25.756], [-13.111, 14.146, 23.666], [-12.504, 17.14, 19.489], [-10.899, 15.55, 21.823], [-14.304, 15.929, 16.872], [-13.027, 16.643, 25.605], [-6.038, 9.048, 15.61], [-3.264, 4.626, 15.71], [-0.394, 0.353, 15.686], [-13.05, 10.232, 15.688], [-10.095, 6.099, 15.719], [-6.859, 1.504, 15.376], [-16.769, 7.251, 15.396], [-13.824, 3.01, 15.487], [-6.726, 5.47, 15.679], [-3.823, 0.97, 15.613], [-2.847, 8.402, 15.54], [-13.65, 6.739, 15.645], [-10.457, 2.549, 15.726], [-9.626, 9.694, 15.572], [-17.315, 4.011, 15.7], [-16.785, 10.987, 15.64], [-7.484, 10.635, 13.926], [-4.572, 6.472, 14.069], [-1.566, 2.22, 14.079], [-12.192, 0.744, 14.069], [-11.386, 7.877, 14.067], [-8.363, 3.588, 14.062], [-18.17, 9.201, 13.913], [-15.171, 4.946, 14.018], [-8.365, 7.775, 14.03], [-5.406, 3.552, 14.015], [-4.551, 10.678, 13.97], [-15.253, 9.179, 14.104], [-12.208, 4.915, 14.058], [-9.233, 0.667, 14.029], [-1.604, 6.329, 14.019], [-16.093, 2.078, 14.013], [-6.831, 1.42, 12.659], [-6.012, 8.519, 12.659], [-3.006, 4.26, 12.659], [-13.663, 2.84, 12.659], [-12.843, 9.939, 12.659], [-9.837, 5.68, 12.659], [0.0, 0.0, 12.659], [-16.668, 7.099, 12.659], [-9.928, 9.939, 12.659], [-6.922, 5.68, 12.659], [-3.917, 1.42, 12.659], [-14.574, 0.0, 12.659], [-13.754, 7.099, 12.659], [-10.748, 2.84, 12.659], [-3.097, 8.519, 12.659], [-17.579, 4.26, 12.659], [-8.334, 3.55, 11.193], [-7.514, 10.649, 11.193], [-4.509, 6.389, 11.193], [-15.166, 4.97, 11.193], [-12.16, 0.71, 11.193], [-11.34, 7.809, 11.193], [-1.503, 2.13, 11.193], [-18.171, 9.229, 11.193], [-9.245, 0.71, 11.193], [-8.425, 7.809, 11.193], [-5.42, 3.55, 11.193], [-16.076, 2.13, 11.193], [-15.257, 9.229, 11.193], [-12.251, 4.97, 11.193], [-4.6, 10.649, 11.193], [-1.594, 6.389, 11.193], [-9.837, 5.68, 9.718], [-6.831, 1.42, 9.718], [-6.012, 8.519, 9.718], [-16.668, 7.099, 9.718], [-13.663, 2.84, 9.718], [-12.843, 9.939, 9.718], [-3.006, 4.26, 9.718], [0.0, 0.0, 9.718], [-10.748, 2.84, 9.718], [-9.928, 9.939, 9.718], [-6.922, 5.68, 9.718], [-17.579, 4.26, 9.718], [-14.574, 0.0, 9.718], [-13.754, 7.099, 9.718], [-3.917, 1.42, 9.718], [-3.097, 8.519, 9.718], [-11.34, 7.809, 8.315], [-8.334, 3.55, 8.315], [-7.514, 10.649, 8.315], [-18.171, 9.229, 8.315], [-15.166, 4.97, 8.315], [-12.16, 0.71, 8.315], [-4.509, 6.389, 8.315], [-1.503, 2.13, 8.315], [-12.251, 4.97, 8.315], [-9.245, 0.71, 8.315], [-8.425, 7.809, 8.315], [-1.594, 6.389, 8.315], [-16.076, 2.13, 8.315], [-15.257, 9.229, 8.315], [-5.42, 3.55, 8.315], [-4.6, 10.649, 8.315], [-12.843, 9.939, 7.0], [-9.837, 5.68, 7.0], [-6.831, 1.42, 7.0], [0.0, 0.0, 7.0], [-16.668, 7.099, 7.0], [-13.663, 2.84, 7.0], [-6.012, 8.519, 7.0], [-3.006, 4.26, 7.0], [-13.754, 7.099, 7.0], [-10.748, 2.84, 7.0], [-9.928, 9.939, 7.0], [-3.097, 8.519, 7.0], [-17.579, 4.26, 7.0], [-14.574, 0.0, 7.0], [-6.922, 5.68, 7.0], [-3.917, 1.42, 7.0]]}, "structure_after_dft": {"cell_A": [[-2.186, 11.359, 0.0], [-17.488, 0.0, 0.0], [0.0, 0.0, 32.756]], "symbols": ["Bi", "Bi", "Te", "Te", "Te", "Bi", "Bi", "Te", "Te", "Te", "Bi", "Bi", "Te", "Te", "Te", "Bi", "Bi", "Te", "Te", "Te", "Bi", "Bi", "Te", "Te", "Te", "Bi", "Bi", "Te", "Te", "Te", "Bi", "Bi", "Te", "Te", "Te", "Bi", "Bi", "Te", "Te", "Te", "Bi", "Bi", "Te", "Te", "Te", "Bi", "Bi", "Te", "Te", "Te", "Bi", "Bi", "Te", "Te", "Te", "Bi", "Bi", "Te", "Te", "Te", "Ti", "Ti", "Ti", "Ti", "Ti", "Ti", "Ti", "Ti", "Ti", "Ti", "Ti", "Ti", "Ti", "Ti", "Ti", "Ti", "Ti", "Ti", "Ti", "Ti", "Ti", "Ti", "Ti", "Ti", "Ti", "Ti", "Ti", "Ti", "Ti", "Ti", "Ti", "Ti", "Ti", "Ti", "Ti", "Ti", "Ti", "Ti", "Ti", "Ti", "Ti", "Ti", "Ti", "Ti", "Ti", "Ti", "Ti", "Ti", "Ti", "Ti", "Ti", "Ti", "Ti", "Ti", "Ti", "Ti", "Ti", "Ti", "Ti", "Ti", "Ti", "Ti", "Ti", "Ti", "Ti", "Ti", "Ti", "Ti", "Ti", "Ti", "Ti", "Ti", "Ti", "Ti", "Ti", "Ti", "Ti", "Ti", "Ti", "Ti", "Ti", "Ti", "Ti", "Ti", "Ti", "Ti", "Ti", "Ti", "Ti", "Ti", "Ti", "Ti", "Ti", "Ti", "Ti", "Ti", "Ti", "Ti", "Ti", "Ti", "Ti", "Ti", "Ti", "Ti", "Ti", "Ti", "Ti", "Ti", "Ti", "Ti", "Ti", "Ti"], "positions_A": [[-21.886, 6.425, 24.153], [-22.958, 9.42, 18.65], [-19.937, 7.832, 21.77], [-22.132, 6.77, 16.947], [-21.945, 9.029, 25.65], [-24.039, 10.291, 23.769], [-24.635, 13.025, 20.015], [-21.994, 11.491, 21.903], [-25.106, 11.029, 16.892], [-24.088, 12.825, 25.579], [-26.192, 13.998, 23.923], [-28.251, 15.318, 17.207], [-24.195, 15.348, 21.754], [-24.866, 14.662, 16.92], [-26.402, 16.579, 25.602], [-17.561, 6.434, 23.716], [-17.556, 8.199, 19.967], [-15.326, 7.547, 21.671], [-18.746, 5.956, 16.784], [-17.464, 8.967, 25.418], [-19.782, 10.362, 23.984], [-20.575, 11.06, 18.779], [-17.69, 11.493, 21.669], [-18.532, 9.53, 16.878], [-19.725, 12.879, 25.509], [-21.949, 14.032, 23.573], [-21.391, 16.92, 20.041], [-19.74, 15.198, 21.641], [-21.497, 13.695, 16.95], [-21.866, 16.577, 25.6], [-13.182, 6.369, 23.999], [-15.055, 8.849, 17.159], [-11.129, 7.782, 21.756], [-11.566, 8.114, 16.988], [-13.346, 8.967, 25.508], [-15.447, 10.154, 23.477], [-15.456, 12.799, 20.265], [-13.193, 11.476, 21.475], [-14.564, 12.315, 16.917], [-15.303, 12.711, 25.307], [-17.468, 13.99, 23.749], [-17.561, 16.616, 17.143], [-15.405, 15.369, 21.618], [-18.05, 13.066, 16.929], [-17.654, 16.517, 25.502], [-8.838, 6.62, 23.869], [-8.662, 8.409, 20.045], [-6.601, 7.674, 21.92], [-8.054, 7.52, 16.836], [-8.94, 8.984, 25.658], [-11.079, 10.228, 24.056], [-10.251, 13.338, 19.637], [-8.872, 11.479, 21.862], [-11.118, 11.664, 16.91], [-11.112, 12.824, 25.489], [-13.213, 14.008, 23.51], [-12.356, 17.068, 19.751], [-10.815, 15.46, 21.66], [-14.199, 15.917, 16.88], [-13.232, 16.388, 25.489], [-5.982, 8.965, 15.609], [-3.208, 4.561, 15.535], [-0.416, 0.165, 15.647], [-13.058, 10.214, 15.629], [-10.048, 6.034, 15.617], [-7.029, 1.754, 15.579], [-16.841, 7.387, 15.524], [-13.88, 3.07, 15.572], [-6.653, 5.39, 15.646], [-3.764, 1.219, 15.433], [-2.938, 8.257, 15.447], [-13.541, 6.748, 15.62], [-10.501, 2.496, 15.638], [-9.638, 9.598, 15.652], [-17.335, 3.82, 15.681], [-16.59, 11.003, 15.614], [-7.552, 10.7, 14.026], [-4.546, 6.397, 14.023], [-1.524, 2.205, 14.053], [-12.172, 0.737, 14.052], [-11.363, 7.843, 14.077], [-8.368, 3.594, 14.1], [-18.172, 9.248, 14.005], [-15.192, 4.956, 14.077], [-8.371, 7.795, 14.033], [-5.42, 3.533, 14.026], [-4.623, 10.7, 13.918], [-15.22, 9.205, 14.077], [-12.223, 4.927, 14.049], [-9.209, 0.661, 14.057], [-1.58, 6.362, 13.993], [-16.065, 2.029, 14.064], [-6.831, 1.42, 12.657], [-6.012, 8.519, 12.657], [-3.006, 4.26, 12.657], [-13.663, 2.84, 12.657], [-12.843, 9.939, 12.657], [-9.837, 5.68, 12.657], [0.0, 0.0, 12.657], [-16.668, 7.099, 12.657], [-9.928, 9.939, 12.657], [-6.922, 5.68, 12.657], [-3.917, 1.42, 12.657], [-14.574, 0.0, 12.657], [-13.754, 7.099, 12.657], [-10.748, 2.84, 12.657], [-3.097, 8.519, 12.657], [-17.579, 4.26, 12.657], [-8.334, 3.55, 11.205], [-7.514, 10.649, 11.205], [-4.509, 6.389, 11.205], [-15.166, 4.97, 11.205], [-12.16, 0.71, 11.205], [-11.34, 7.809, 11.205], [-1.503, 2.13, 11.205], [-18.171, 9.229, 11.205], [-9.245, 0.71, 11.205], [-8.425, 7.809, 11.205], [-5.42, 3.55, 11.205], [-16.076, 2.13, 11.205], [-15.257, 9.229, 11.205], [-12.251, 4.97, 11.205], [-4.6, 10.649, 11.205], [-1.594, 6.389, 11.205], [-9.837, 5.68, 9.783], [-6.831, 1.42, 9.783], [-6.012, 8.519, 9.783], [-16.668, 7.099, 9.783], [-13.663, 2.84, 9.783], [-12.843, 9.939, 9.783], [-3.006, 4.26, 9.783], [0.0, 0.0, 9.783], [-10.748, 2.84, 9.783], [-9.928, 9.939, 9.783], [-6.922, 5.68, 9.783], [-17.579, 4.26, 9.783], [-14.574, 0.0, 9.783], [-13.754, 7.099, 9.783], [-3.917, 1.42, 9.783], [-3.097, 8.519, 9.783], [-11.34, 7.809, 8.37], [-8.334, 3.55, 8.37], [-7.514, 10.649, 8.37], [-18.171, 9.229, 8.37], [-15.166, 4.97, 8.37], [-12.16, 0.71, 8.37], [-4.509, 6.389, 8.37], [-1.503, 2.13, 8.37], [-12.251, 4.97, 8.37], [-9.245, 0.71, 8.37], [-8.425, 7.809, 8.37], [-1.594, 6.389, 8.37], [-16.076, 2.13, 8.37], [-15.257, 9.229, 8.37], [-5.42, 3.55, 8.37], [-4.6, 10.649, 8.37], [-12.843, 9.939, 7.05], [-9.837, 5.68, 7.05], [-6.831, 1.42, 7.05], [0.0, 0.0, 7.05], [-16.668, 7.099, 7.05], [-13.663, 2.84, 7.05], [-6.012, 8.519, 7.05], [-3.006, 4.26, 7.05], [-13.754, 7.099, 7.05], [-10.748, 2.84, 7.05], [-9.928, 9.939, 7.05], [-3.097, 8.519, 7.05], [-17.579, 4.26, 7.05], [-14.574, 0.0, 7.05], [-6.922, 5.68, 7.05], [-3.917, 1.42, 7.05]]}}], "notes_on_the_results": {"notes": ["in the slab's own method the sheet's conduction edge lies at +0.04 eV from the Fermi level, so with 0.1 eV of smearing electrons enter that band and hold the Fermi level there; the electron barrier uses HSE06's edge with its spin–orbit shift, which lies at −0.79 eV from that one", "a negative electron barrier means that there is none, and its size is overstated, by up to 0.79 eV, since in the slab's own method, which has no spin–orbit coupling, that band begins to fill so much later", "a bond in the sheet has changed by over 10%, so the barriers only say where the free sheet's edges would lie"]}, "run_times": ["starting structure from the learned potential PET-MAD, 2 runs (156 to 172 atoms): 210 to 234 s each on 16 vCPUs (AMD EPYC).", "r²SCAN+rVV10 relaxation in our DFT code, 6 runs (156 to 172 atoms): 2,337 to 5,943 s each on 60 vCPUs (AMD EPYC, Intel Xeon).", "r²SCAN+rVV10 single point in our DFT code, 2 runs (156 to 172 atoms): 461 to 615 s each on 60 vCPUs (AMD EPYC).", "r²SCAN+rVV10 single points on the whole and its two parts in our DFT code, 2 runs (156 to 172 atoms): 767 to 1,106 s each on 60 vCPUs (AMD EPYC, Intel Xeon).", "HSE06 run on the free sheet of Bi₂Te₃ for its spin–orbit shifts, without the coupling, started from r²SCAN, in our DFT code (5 atoms): 61 s on 16 vCPUs (Intel Xeon).", "HSE06 run on the free sheet of Bi₂Te₃ for its spin–orbit shifts, with the coupling, started from r²SCAN, in our DFT code (5 atoms): 1,877 s on 16 vCPUs (Intel Xeon)."]}